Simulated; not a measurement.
{"formula": "Sr2Cu2Zn", "space_group": "Immm", "property": "relaxed structure and formation energy", "method": {"name": "r²SCAN", "program": "dft", "known_error": "On alloys and other crystals with few anions or none in our tests, it missed measured formation enthalpies by 0.05 eV per atom and volumes by 1.5% on average. Its competing phases and elements may have used any of our builds. Put on one zero, their energies agreed within 0.13 meV per atom in nine of ten, but about one magnetic run in fifty ended in another state."}, "notes": ["A learned potential took the relaxation's first steps, and DFT finished it. No distortion of lower symmetry was looked for, except any that an order of spins or orbitals brings, so the crystal may be unstable against one.", "The hull is built from a list of measured and predicted phases of these elements, in the same method. Most of those were relaxed by a learned potential and then loosely by DFT, which in a few left the potential's cell as it was.", "In our tests the cohesive energies of 22 transition metals missed by 0.4 eV per atom on average, and a compound carries its elements' errors in proportion.", "The states at the Fermi level are averaged over about 0.1 eV.", "The formation energy is relative to fcc Sr (ferromagnetic in r²SCAN, unlike the real metal; the moments lower that metal by about 8 meV per Sr atom), fcc Cu and hcp Zn.", "Our list of phases has no other structure of this formula, so none was compared."], "structure": {"cell": {"a": 4.275, "b": 6.058, "c": 9.546}, "sites": [["Sr", "4i", 0, 0, 0.314], ["Cu", "4g", 0, 0.2042, 0], ["Zn", "2b", 0, 0.5, 0.5]], "relaxed_in": "r²SCAN", "before_relaxation": {"source": "a calculated one from the Alexandria database", "space_group": "Immm", "cell": {"a": 4.408, "b": 5.977, "c": 9.518}, "sites": [["Sr", "4i", 0, 0, 0.311], ["Cu", "4g", 0, 0.2134, 0], ["Zn", "2b", 0, 0.5, 0.5]]}}, "values": {"formation_energy_eV_per_atom": -0.095, "energy_above_hull_meV_per_atom": 40, "cohesive_energy_eV_per_atom": 2.67, "band_gap_eV": 0.0, "states_at_fermi_level_per_eV_per_atom": 0.48, "unenhanced_sommerfeld_coefficient_mJ_per_K2_per_mol_of_atoms": 1.13, "density_g_per_cm3": 4.94, "volume_Å3_per_atom": 24.72, "magnetic_order": "none", "dimensions_of_bonding": 3, "is_polar": false, "nearest_neighbours_Å": {"Cu–Zn": 2.47, "Sr–Cu": 3.24}, "neighbours": {"Sr": "6 Cu (2 at 3.24 and 4 at 3.31 Å), 4 Zn (2 at 3.51 and 2 at 3.68 Å) and 5 Sr (1 at 3.55 and 4 at 3.90 Å)", "Cu": "2 Zn at 2.47 Å, 1 Cu at 2.47 Å and 6 Sr (2 at 3.24 and 4 at 3.31 Å)", "Zn": "4 Cu at 2.47 Å and 8 Sr (4 at 3.51 and 4 at 3.68 Å) [icosahedron]"}, "lowest_mixture_of_other_formulas": [{"formula": "SrCu", "space_group": "P6_3/mmc", "share_of_atoms": 0.4, "formation_energy_eV_per_atom": -0.076, "structure_is_from": "the Materials Project"}, {"formula": "SrCu2Zn", "space_group": "R-3m", "share_of_atoms": 0.4, "formation_energy_eV_per_atom": -0.161, "structure_is_from": "OQMD"}, {"formula": "SrZn", "space_group": "Pnma", "share_of_atoms": 0.2, "formation_energy_eV_per_atom": -0.201, "structure_is_from": "the Materials Project"}], "energy_above_that_mixture_meV_per_atom": 40}, "notes_on_the_results": {"notes": ["The relaxed crystal is itself among the listed phases, one from Alexandria.", "No lower state came from starting with parallel or opposed spins."]}, "run_times": {"relaxation_and_ground_state": ["The learned potential PET-MAD, first guess at the structure, which DFT may not use (5 atoms): 11 s on 4 vCPUs (Intel Xeon).", "r²SCAN single point, 10 runs: from 9 s (5 atoms, 288 k-points, light settings) to 42 s (10 atoms, 144 k-points, spin-polarised, light settings) on 4 vCPUs (Intel Xeon), summing to 3.7 min.", "r²SCAN single point, 2 runs (10 atoms, 144 k-points, spin-polarised, light settings): 6 to 25 s each on 16 vCPUs.", "r²SCAN relaxation (5 atoms, 320 k-points, 6 steps): 23 s on 4 vCPUs (Intel Xeon).", "r²SCAN relaxation (5 atoms, 768 k-points, 5 steps): 12 s on 16 vCPUs (Intel Xeon).", "r²SCAN single point with band energies (5 atoms, 432 k-points, bands at 300 k-points): 37 s on 4 vCPUs (Intel Xeon).", "Together these used 31 vCPU-minutes."]}}